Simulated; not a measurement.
{"formula": "Sr2CuGa3Al4", "space_group": "P-4m2", "property": "plasma frequency and Fermi velocity", "method": {"name": "r²SCAN", "program": "The DFT code and BoltzTraP2 26.3.1", "known_error": "In our tests on 28 metals, its plasma frequencies missed the measured ones by 13% in the median and were mostly too high, most of all in the magnets Fe and FeSn, at 1.7 and 2.6 times the measured."}, "notes": ["BoltzTraP2 interpolated the bands from 1632 irreducible k-points. The sums over the Fermi surface are at 300 K, without spin–orbit coupling. The plasma frequency is Drude's, unscreened. All electrons are taken to have one mean free path λ, which isn't calculated. Correlations that make electrons heavier are left out."], "values": {"plasma_frequency_eV": 4.21, "rms_fermi_velocity_1e5_m_per_s": 6.96, "resistivity_times_mean_free_path_1e-16_ohm_m2": 20.6, "lowest_plasma_frequency_eV": 2.22, "highest_plasma_frequency_eV": 4.91, "resistivity_times_mean_free_path_along_best_axis_1e-16_ohm_m2": 15.8, "resistivity_times_mean_free_path_along_worst_axis_1e-16_ohm_m2": 54.2}, "structure": {"cell": {"a": 4.314, "c": 11.016}, "sites": [["Sr", "2g", 0, 0.5, 0.2437], ["Cu", "1a", 0, 0, 0], ["Ga", "1b", 0.5, 0.5, 0], ["Ga", "2g", 0, 0.5, 0.6401], ["Al", "1c", 0.5, 0.5, 0.5], ["Al", "1d", 0, 0, 0.5], ["Al", "2g", 0, 0.5, 0.8767]], "relaxed_in": "r²SCAN", "starting_structure": "a calculated one from the Alexandria database"}, "ground_state": {"method": "r²SCAN", "program": "dft", "energy_above_hull_meV_per_atom": 49, "magnetic_order": "none"}, "notes_on_the_results": {"notes": ["The plasma frequency is 4.91 eV in the ab plane and 2.22 along c, with a root mean square of 4.21. On their own k-mesh, these sums have 0.29 states per eV and atom at the Fermi level.", "The resistivity times λ is 15.8 × 10⁻¹⁶ Ω m² in the ab plane and 54.2 along c, with a harmonic mean of 20.6."]}, "run_times": {"this_property": ["r²SCAN single point with band energies (10 atoms, 256 k-points, bands at 50 k-points): 22 s on 4 vCPUs (AMD EPYC).", "r²SCAN single point with band energies, 8 runs (10 atoms, 256 k-points): from 12 s (bands at 252 k-points) to 41 s (bands at 1,632 k-points) on 16 vCPUs (AMD EPYC), summing to 2.6 min.", "BoltzTraP2, band interpolation and Boltzmann transport, 5 runs (10 atoms): from 6 s (4 bands, 50 irreducible k-points) to 26 s (5 bands, 1,632 irreducible k-points) on 4 vCPUs (AMD EPYC), summing to 56 s.", "Together these used 46 vCPU-minutes."]}}